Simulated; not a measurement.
{"step": "cyclo[CCH2CH2CHCCHCH2CH]* → cyclo[CCHCH2CHCCHCH2CH]* + H*", "face": "Pt(111)", "about": "Part of a network of reactions for the thermal atomic layer deposition of Pt on itself. The slab was cut from the crystal at rev-vdW-DF2's lattice (a = 3.954 Å), and is 6.8 Å thick, with its lowest 50% of atoms held. In rev-vdW-DF2's tests of this slab with Cl, CO and an adatom, a finer k-mesh than the energies' moved an energy of adsorption by up to 0.02 eV (1.5%), a wider cell (where the site was the same) by 0.03 eV (1.7%), and more held layers by 0.04 eV (2.7%), where the percentages are of those energies' mean size.", "method": "Plane-wave PAW DFT in our DFT code. rev-vdW-DF2 made the structures and vibrations, from starts that learned potentials proposed, and r²SCAN+rVV10, optB88-vdW and RPBE are single points on those structures. optB88-vdW is close kin to rev-vdW-DF2, so their agreement shows little, and RPBE has no dispersion, so it binds large fragments too weakly. A star marks what is adsorbed. Each fragment is alone in its cell on a clean face, where a film that grows is crowded and rough. Energies are electronic, with no zero-point energy unless they say so. The slab is Pt76, with its lowest 38 atoms held, in a cell of 1.29 nm² by 25 Å, with a dipole correction. Its k-mesh is 2×2 shifted for structures and 3×3 shifted for energies, which are extrapolated from a Gaussian smearing of 0.2 eV. Each energy had a search for lower electronic states. rev-vdW-DF2's also tested for a magnet, and the other methods have spin only where it found one. Wavenumbers are with the slab held still, so by the reduced mass the stretch of a bond to one of its atoms is too low, by up to about half where that atom is much the lighter. Reactants and products are each at their lowest found, and apart, from runs that aren't among those timed here. Atoms count as bonded within 1.22 times the sum of their covalent radii plus 0.1 Å, and hollows of different stacking aren't told apart.", "search": "The learned potential PET-MAD began 18 scans and 40 guesses with the bonds half made, and refined the lowest, which it also tried at 24 other places. Another learned potential climbed from 32 copies of the lowest tops. DFT tried 1 of the lowest paths, and a lower one may exist. Moves between sites and conformers are taken to be faster than the step. One calculator jumped between all these structures, which is the likely cause of any warning on its trajectory's energy.", "known_errors": ["Against 15 barriers of small molecules on Ru, Rh, Ir and NiAl, derived from measurements (three are those of functionals that match molecular beams, one of them RPBE), the mean absolute error was 0.41 eV (46% of the mean size) in rev-vdW-DF2, 0.50 (55%) in r²SCAN+rVV10, 0.35 (39%) in optB88-vdW and 0.16 (18%) in RPBE. On average rev-vdW-DF2 put the 7 from the gas 0.56 eV (77%) too low, the 5 splittings on the surface 0.29 eV (31%) too low and the 3 recombinations 0.28 eV (22%) too high. In rev-vdW-DF2, 29 differences between them of over 0.2 eV (0.87 on average) were 58% off, and 86% had the right sign. So rev-vdW-DF2 missed our pass mark (0.2 eV and 25%, with differences under 50% off and 85% right in sign). RPBE met it. Trends between faces are barely tested. No measured case had a halogen, a precursor or a large ligand, or was on Mo or a silicide.", "A random 162 steps were searched again on PET-MAD alone, about three times as hard and from another seed. In rev-vdW-DF2 its top was over 0.1 eV lower (about 14% of a typical barrier) in 24, and that much higher in 11. Only 10 of the lower ones were converged saddles that lead to the products, and those were at most 0.5 eV lower.", "As a test of the program alone, VASP made r²SCAN+rVV10 single points on the same structures for 1099 steps of smaller fragments without spin. Its barriers differed from our DFT code's by a mean 0.004 eV (0.6% of their mean size), and by at most 0.03."], "outcome": "The top is a saddle that was converged on DFT's forces, with a negative curvature along its mode. DFT relaxations from its two sides gave the structures before and after it. Those could stop at 0.05 eV/Å, so either may be a shelf and no true minimum.", "top_above_the_reactants_eV": {"rev-vdW-DF2": 0.78, "r²SCAN+rVV10": 0.75, "optB88-vdW": 0.9, "RPBE": 0.93, "range": "0.18 eV, 21% of their mean size (0.15 eV without RPBE)"}, "reaction_energy_eV": {"rev-vdW-DF2": -0.07, "r²SCAN+rVV10": -0.17, "optB88-vdW": 0.05, "RPBE": 0.09, "range": "0.26 eV, of values near zero (0.22 eV without RPBE)", "signs": "differ"}, "rates": {"about": "By transition-state theory, at kT/h over the highest in free energy of the top and the two sides, with no tunnelling, diffusion or count of equivalent paths. Where two fragments meet, a constant is per site, and is to be multiplied by both coverages. The adsorbate's atoms vibrate harmonically on a rigid slab, with imaginary modes and those under 50 cm⁻¹ raised to that, which understates the entropy of what is loosely bound.", "°C": [200, 300, 400], "forward": {"rev-vdW-DF2_zero_point_change_to_the_top_eV": -0.14, "rev-vdW-DF2_prefactor_over_the_top_at_300_°C_per_s": "7.2e+12", "log10_rate_constant_per_s": {"rev-vdW-DF2": [6.0, 7.3, 8.2], "r²SCAN+rVV10": [6.4, 7.6, 8.4], "optB88-vdW": [4.7, 6.2, 7.3], "RPBE": [4.4, 5.9, 7.0], "range": [2.0, 1.7, 1.4], "range_without_RPBE": [1.7, 1.4, 1.1]}}, "backward": {"rev-vdW-DF2_zero_point_change_to_the_top_eV": 0.03, "rev-vdW-DF2_prefactor_over_the_top_at_300_°C_per_s": "1.1e+13", "log10_rate_constant_per_s": {"rev-vdW-DF2": [3.6, 5.3, 6.5], "r²SCAN+rVV10": [2.9, 4.7, 6.0], "optB88-vdW": [3.7, 5.3, 6.5], "RPBE": [3.7, 5.4, 6.6], "range": [0.8, 0.7, 0.6], "range_without_RPBE": [0.8, 0.6, 0.5]}}}, "in_rev-vdW-DF2": {"apart": {"cyclo[CCH2CH2CHCCHCH2CH]*": "C to 2 Pt (×2); C to 1 Pt (×3)", "cyclo[CCHCH2CHCCHCH2CH]*": "C to 2 Pt (×2); C to 1 Pt (×4)", "H*": "H to 3 Pt"}, "along_the_path": {"before": {"eV_against_the_top_on_the_structures_mesh": -0.73, "parting_C10–H11_Å": 1.11, "bonded": "C to 2 Pt (×2); C to 1 Pt (×3)"}, "top": {"eV_against_the_top_on_the_structures_mesh": 0.0, "parting_C10–H11_Å": 1.58, "bonded": "C to 2 Pt (×2); C to 1 Pt (×4); H to 1 Pt"}, "after": {"eV_against_the_top_on_the_structures_mesh": -0.69, "parting_C10–H11_Å": 2.72, "bonded": "C to 2 Pt (×2); C to 1 Pt (×4); H to 2 Pt"}}, "at_the_top": {"bonds_to_the_slab_Å": {"C1–Pt(s)": [2.03, 2.11], "C2–Pt(s)": [2.14], "C7–Pt(s)": [2.13], "C9–Pt(s)": [2.03, 2.08], "C10–Pt(s)": [2.35], "H11–Pt(s)": [1.6], "C16–Pt(s)": [2.14]}, "own_bonds_Å": {"C1–C2": 1.49, "C2–C4": 1.53, "C4–C7": 1.53, "C7–C9": 1.5, "C9–C10": 1.5, "C10–C13": 1.53, "C1–C16": 1.49, "C13–C16": 1.53}, "bader_charge_e": 0.05, "bader_charges_e": {"C1": -0.15, "C2": -0.02, "C4": 0.05, "C7": -0.03, "C9": -0.13, "C10": -0.04, "C13": 0.05, "C16": -0.02}, "work_function_eV": {"clean": 5.95, "with_it": 4.61}, "d_band_centre_of_the_bonded_atoms_when_clean_eV": -2.18, "largest_move_of_a_slab_atom_Å": 0.21, "wavenumbers_cm-1": "787i 190 222 226 264 301 342 378 402 419 444 459 478 507 570 655 677 701 793 825 835 860 898 910 940 966 976 980 1048 1071 1103 1127 1143 1160 1180 1193 1255 1256 1304 1312 1392 1412 2090 2840 2867 2929 2949 2950 2951 2979 2982", "structure_Å": "C1 0.00 0.00 1.49; C2 0.94 -1.02 2.04; H3 0.41 -1.81 2.61; C4 2.18 -0.53 2.77; H5 1.87 -0.10 3.75; H6 2.82 -1.39 3.01; C7 3.01 0.52 2.03; H8 3.91 0.80 2.60; C9 2.28 1.71 1.47; C10 1.41 2.68 2.19; H11 1.00 4.13 1.70; H12 2.01 3.28 2.90; C13 0.13 2.16 2.86; H14 -0.49 3.01 3.16; H15 0.44 1.65 3.80; C16 -0.71 1.18 2.05; H17 -1.62 0.90 2.60; Pt(s) 1.16 0.85 -0.06; Pt(s) -1.12 -0.85 0.03; Pt(s) 1.46 -1.95 0.18; Pt(s) 3.75 -0.24 0.18; Pt(s) 3.45 2.55 0.04; Pt(s) 0.82 3.72 0.16; Pt(s) -1.44 1.98 0.20"}}, "run_times": ["a search for a fragment's poses with the learned potential PET-MAD (93 atoms): 700 s on 16 vCPUs (Intel Xeon).", "a search for a step's saddles with the learned potential PET-MAD (93 atoms): 987 s on 16 vCPUs (AMD EPYC).", "rev-vdW-DF2 search for a saddle and its ends in our DFT code, with the learned potential PET-MAD choosing the steps (93 atoms): 623 s on 16 vCPUs (Intel Xeon).", "rev-vdW-DF2 relaxation of a slab in our DFT code (76 atoms): 85 s on 16 vCPUs (Intel Xeon).", "rev-vdW-DF2 single point on a slab in our DFT code, with a search for lower electronic states, 3 runs (76 to 93 atoms): 26 to 677 s each on 16 vCPUs (AMD EPYC).", "r²SCAN+rVV10 single point on a slab in our DFT code, with a search for lower electronic states, 2 runs (76 to 93 atoms): 201 to 374 s each on 16 vCPUs (AMD EPYC).", "optB88-vdW single point on a slab in our DFT code, with a search for lower electronic states, 2 runs (76 to 93 atoms): 106 to 175 s each on 16 vCPUs (AMD EPYC, Intel Xeon).", "RPBE single point on a slab in our DFT code, with a search for lower electronic states, 2 runs (76 to 93 atoms): 77 to 88 s each on 16 vCPUs (AMD EPYC, Intel Xeon).", "searches for saddles and their ends with a learned potential, and not DFT (93 atoms): 21 s on one shared H100.", "rev-vdW-DF2 force constants of an adsorbate by finite differences in our DFT code, 3 runs (93 atoms): 1,014 to 1,420 s each on 16 vCPUs (AMD EPYC, Intel Xeon)."]}